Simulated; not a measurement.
{"formula": "NiCr2O4", "space_group": "I4_1/amd", "property": "a calculation that gave no result", "of": {"calculation": "the phonons' Boltzmann equation", "settings": {"functional": "r2SCAN+U", "temperature": 300, "grain": 100}}, "method": {"name": "the phonons' Boltzmann equation, for the crystal as relaxed in r²SCAN+U (U = 2.4 eV on Ni and 1 eV on Cr)", "program": "dft"}, "notes": ["The remaining notes are on the crystal's structure and ground state.", "In our tests on oxides, the gap in r²SCAN with a U missed measured ones by 0.5 eV on average, and was about as often too wide as too narrow.", "r²SCAN+U can choose the wrong magnetic order, or give one to a crystal that really has none."], "caution": "Some of these results are doubtful; see the notes after them.", "structure": {"origin_choice": 2, "cell": {"a": 5.96, "c": 8.137}, "sites": [["Ni", "4a", 0, 0.75, 0.125], ["Cr", "8d", 0, 0, 0.5], ["O", "16h", 0, 0.0276, 0.2561]], "relaxed_in": "r²SCAN+U (U = 2.4 eV on Ni and 1 eV on Cr)", "starting_structure": "a measured one from the Crystallography Open Database"}, "ground_state": {"method": "r²SCAN+U", "program": "dft", "energy_above_hull_meV_per_atom": 23, "magnetic_order": "ferrimagnetic", "kind_of_order_is_decided_in_this_method": false}, "notes_on_the_results": {"notes": ["The conductivity isn't settled, since the fitted force constants miss the cubic forces by 40.1%, where the limit is 25%. That is a failure of the fit, which in a magnet or a metal can come of the electrons changing their state as the atoms move.", "The remaining notes are on the crystal's structure and ground state.", "The magnetic order is undecided, since the states that were compared may fill their orbitals differently.", "In rougher runs, whose k-points may differ, another magnetic order has nearly the lowest one's energy, and a gap in r²SCAN+U that is about 0.4 eV wider.", "In its magnetic order, a distortion strains the crystal by up to 1.9% and shifts atoms by up to 0.07 Å, which is averaged out in the structure that is given."]}, "run_times": {"this_calculation": ["Drawing of randomly displaced supercells: 2 s on 4 vCPUs (AMD EPYC).", "r²SCAN+U single point, 76 runs (spin-polarised): from 27 s (42 atoms, 12 k-points) to 5.4 min (70 atoms, 12 k-points) on 16 vCPUs, summing to 2.7 h.", "PBEsol+U single point (14 atoms, 4×4×4 k-mesh, spin-polarised): 17 s on 4 vCPUs (AMD EPYC).", "PBEsol+U single point (14 atoms, 288 k-points, spin-polarised): 20 s on 16 vCPUs (AMD EPYC).", "PBEsol+U relaxation (14 atoms, 4×4×4 k-mesh, spin-polarised, 8 steps): 20 s on 16 vCPUs (AMD EPYC).", "PBEsol+U single point with band energies, 3 runs (14 atoms, 288 k-points, spin-polarised): from 16 s (bands at 49 k-points) to 18 s (bands at 134 k-points) on 16 vCPUs (AMD EPYC), summing to 50 s.", "PBEsol+U DFPT permittivity and Born charges with their ground state (14 atoms, 5×5×5 k-mesh, spin-polarised): 5.9 min on 16 vCPUs (AMD EPYC).", "phono3py, harmonic phonons, after a fit of force constants to given forces (14 atoms, 490 q-points): 31 s on 16 vCPUs (AMD EPYC).", "Together these used 45 vCPU-hours."]}}